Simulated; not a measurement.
{"formula": "KYGeSe4", "space_group": "P2_1", "property": "spin–orbit splittings at the band edges", "method": {"name": "r²SCAN with spin–orbit coupling", "program": "dft", "known_error": "In our tests on 11 semiconductors with no atom heavier than tellurium, r²SCAN's split-off energies were typically 5% under the measured ones (in Carrier and Wei, arXiv:cond-mat/0403409), while its gaps are usually too narrow, and its spin splittings have had only one test against measurement (Sakano et al., arXiv:1205.3005)."}, "notes": ["The bands, and so the gap, were made self-consistent with spin–orbit coupling, with no atom moved.", "Coordinates of k are in the reciprocal axes of the conventional cell.", "The remaining notes are on the crystal's structure and ground state.", "The gap in r²SCAN+rVV10 is typically 20 to 30% too narrow, by our tests."], "values": {"r²SCAN_gap_without_the_coupling_eV": 2.07, "r²SCAN_gap_with_the_coupling_eV": 1.99, "valence_top_at": "near k = (0.02, 0, 0.04)", "conduction_bottom_at": "near k = (0.04, 0, −0.25)", "valence_spin_splitting_meV": 11, "valence_spin_splitting_coefficient_α_eV_Å": 0.19, "conduction_spin_splitting_meV": 1}, "structure": {"cell": {"a": 6.722, "b": 6.97, "c": 8.812, "beta": 107.97}, "sites": [["K", "2a", 0.2528, 0, 0.4404], ["Y", "2a", 0.2679, 0.9933, 0.947], ["Ge", "2a", 0.2799, 0.5285, 0.177], ["Se", "2a", 0.0623, 0.5968, 0.9179], ["Se", "2a", 0.077, 0.5323, 0.3475], ["Se", "2a", 0.4631, 0.2707, 0.7745], ["Se", "2a", 0.492, 0.2534, 0.2092]], "relaxed_in": "r²SCAN+rVV10", "starting_structure": "a calculated one from the Open Quantum Materials Database"}, "ground_state": {"method": "r²SCAN+rVV10", "program": "dft", "energy_above_hull_meV_per_atom": 0, "magnetic_order": "none"}, "notes_on_the_results": {"notes": ["Without the coupling, neither edge is a threefold level that lies clear of the other bands, so no split-off energy is given.", "Spins at the valence edge: the band's two branches lie 11 meV apart. The edge lies 0.042 Å⁻¹ from Γ, where time reversal makes them meet, and 2.5 meV higher than the band there. Near Γ they part by 2αk, with a linear coefficient α of 0.19 eV Å roughly along [3 0 1] and next to nothing across it. The spins keep mostly to one axis, along [1 0 2]. Their component along it makes up 99% of their squared length, with each direction of k weighted by its splitting squared. Rashba's pattern makes up 50% of the spins' squared length, with the same weights.", "Spins at the conduction edge: the band's two branches lie 1.4 meV apart. The edge lies 0.179 Å⁻¹ from Γ, where time reversal makes them meet, and 17 meV lower than the band there. That is more than the splitting, so the edge has been moved by something else, and no linear coefficient describes it."]}, "run_times": {"this_property": ["r²SCAN single point, 2 runs (14 atoms): 21 s (24 k-points) and 51 s (96 k-points) on 4 vCPUs (Intel Xeon).", "r²SCAN single point with band energies, 2 runs (14 atoms, 24 k-points): 13 s (bands at 36 k-points) and 26 s (bands at 85 k-points) on 16 vCPUs (Intel Xeon).", "r²SCAN single point with band energies (14 atoms, 24 k-points, bands at 10 k-points): 32 s on 4 vCPUs (Intel Xeon).", "r²SCAN+SOC single point with band energies (14 atoms, 24 k-points, with a search for the band edges over many further k-points): 2.1 min on 16 vCPUs (Intel Xeon).", "Together these used 52 vCPU-minutes."]}}